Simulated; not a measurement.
{"formula": "CrOCl", "space_group": "Pmmn", "property": "the elastic constants, and the bulk, shear and Young's moduli", "method": {"name": "small strains, starting from the crystal as relaxed in r²SCAN+D4", "program": "our DFT code", "run_in": "r²SCAN+D4", "as_run": ["Our DFT code strained the relaxed crystal, in r²SCAN+D4."], "by_quantity": ["bulk modulus: r²SCAN+D4, Hill's mean"], "in_general": "The cell is strained slightly along each independent direction, its atoms are relaxed, and the elastic constants are read from the stresses, in the ground state's own method and magnetic order. The moduli are Hill's means for a dense polycrystal at 0 K. They say how a perfect crystal gives at first, and nothing of when it yields or breaks. Our DFT code, VASP or ABINIT gives the forces and stresses, and our own scripts fit the constants to them. Outside our DFT code they also relax the atoms, and they correct VASP's stress for its cutoff."}, "notes": ["Our DFT code strained the relaxed crystal, in r²SCAN+D4."], "caution": "Some of these results are doubtful; see the notes after them.", "structure": {"origin_choice": 2, "cell": {"a": 3.183, "b": 3.851, "c": 7.756}, "sites": [["Cr", "2a", 0.25, 0.25, 0.1083], ["O", "2b", 0.25, 0.75, 0.0534], ["Cl", "2b", 0.25, 0.75, 0.6739]], "relaxed_in": "r²SCAN+D4", "starting_structure": "a calculated one from the Materials Project"}, "values": {"bulk_modulus_in_GPa": 47, "shear_modulus_in_GPa": 34, "Young's_modulus_in_GPa": 82}, "notes_on_the_results": {"notes": ["Elastic constants in GPa (atoms relaxed under strains of about 1%, x along a and y in the plane of a and b): C₁₁ = 192, C₁₂ = 34.8, C₁₃ = 14.1, C₂₂ = 260, C₂₃ = 10.5, C₃₃ = 30.5, C₄₄ = 12.3, C₅₅ = 14.2, C₆₆ = 62.1.", "A polycrystal, by Hill's mean: bulk modulus 47.4 GPa, shear modulus 33.7 GPa, Young's modulus 81.8 GPa, Poisson's ratio 0.21. The crystal is so anisotropic that the mean is only a rough guide, since Reuss's and Voigt's bounds put the bulk modulus between 28.0 and 66.8 GPa and the shear modulus between 21.6 and 45.9 GPa.", "A scan of these strained cells with the program dftd4 found no sharp step in D4."]}, "run_times": {"this_calculation": ["Our DFT code, r²SCAN+D4 relaxation in a fixed cell for the elastic constants, 6 runs (6 atoms, 180 k-points, spin-polarised): from 6 s (4 steps) to 20 s (5 steps) on 16 vCPUs (AMD EPYC), summing to 67 s.", "Our DFT code, r²SCAN+D4 relaxation in a fixed cell for the elastic constants (6 atoms, 180 k-points, spin-polarised, 1 step): 7 s on 4 vCPUs (AMD EPYC).", "dftd4, D4 dispersion coefficients under strain (6 atoms): 1 s on 4 vCPUs (AMD EPYC).", "Together these used 18 vCPU-minutes."]}}